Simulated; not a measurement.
{"formula": "Y2CoZn2", "space_group": "C2/m", "property": "magnetic moments under pressure", "method": {"name": "r²SCAN, from cells of slightly less and more volume with the shape and atoms relaxed, at 0 K", "program": "dft", "known_error": "In our tests of r²SCAN on three strongly magnetic metals, the net moment's fall with pressure was within 12% of the measured one in two of them, but three times too small in YFe₂, and in 29 crystals whose d ln m/d ln V was 1 or more, another meta-GGA found no magnetic order in half, and typically differed by a factor of two in the rest."}, "notes": ["The remaining notes are on the crystal's structure and ground state.", "r²SCAN puts the magnetic metals Cr, Fe and Co too low in energy beside many of their compounds, so one that has been made can seem unstable, most of all where that element is among its competing phases.", "r²SCAN can give a metal moments that are too large, or that the real one lacks, and can choose the wrong order."], "caution": "The crystal's structure or ground state is in some doubt; see the notes after the results.", "structure": {"cell": {"a": 10.661, "b": 3.694, "c": 11.043, "beta": 111.02}, "sites": [["Y", "4i", -0.0046, 0, 0.3338], ["Y", "4i", 0.1942, 0, 0.1237], ["Co", "4i", 0.3064, 0, 0.6841], ["Zn", "4i", 0.3177, 0, 0.4513], ["Zn", "4i", 0.4719, 0, 0.1068]], "relaxed_in": "r²SCAN", "starting_structure": "a calculated one from the Alexandria database"}, "values": {"log_moment_slope_with_log_volume": 1.59, "hydrostatic_bulk_modulus_GPa": 68.8}, "ground_state": {"method": "r²SCAN", "program": "dft", "energy_above_hull_meV_per_atom": 74, "magnetic_order": "antiferromagnetic", "kind_of_order_is_decided_in_this_method": false}, "notes_on_the_results": {"notes": ["With 2% less and more volume (steps of 0.02 in ln V), and the shape and atoms relaxed, in the same magnetic order, the pressure changes by +1.43 and −1.32 GPa, which is a bulk modulus of 68.8 GPa. Each 1% of volume changes a by 0.35%, b by 0.38% and c by 0.27%, and the angles too.", "The integral of the spin density's size, which is 0.44 μB per atom, changes by −3.30% when squeezed and by +3.07% when stretched, so d ln m/d ln V is 1.59.", "The remaining notes are on the crystal's structure and ground state.", "The crystal's relaxation moved far from the starting structure.", "The magnetic order is undecided, since the lowest states are too close to rank with confidence."]}, "run_times": {"this_property": ["r²SCAN relaxation in a fixed cell, 7 runs (20 atoms, 240 k-points, spin-polarised): from 91 s (2 steps) to 3.6 min (3 steps) on 16 vCPUs (Intel Xeon), summing to 18 min."]}}